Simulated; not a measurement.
{"formula": "Y2HfPt9", "space_group": "P4/mmm", "property": "plasma frequency and Fermi velocity", "method": {"name": "r²SCAN", "program": "The DFT code and BoltzTraP2 26.3.1", "known_error": "In our tests on 28 metals, its plasma frequencies missed the measured ones by 13% in the median and were mostly too high, most of all in the magnets Fe and FeSn, at 1.7 and 2.6 times the measured."}, "notes": ["BoltzTraP2 interpolated the bands from 12342 irreducible k-points. The sums over the Fermi surface are at 300 K, without spin–orbit coupling. The plasma frequency is Drude's, unscreened. All electrons are taken to have one mean free path λ, which isn't calculated. Correlations that make electrons heavier are left out."], "structure": {"cell": {"a": 4.067, "c": 12.198}, "sites": [["Y", "2g", 0, 0, 0.332], ["Hf", "1a", 0, 0, 0], ["Pt", "1c", 0.5, 0.5, 0], ["Pt", "2e", 0, 0.5, 0.5], ["Pt", "2h", 0.5, 0.5, 0.3289], ["Pt", "4i", 0, 0.5, 0.1584]], "relaxed_in": "r²SCAN", "starting_structure": "a calculated one from the Alexandria database"}, "values": {"plasma_frequency_eV": 4.01, "rms_fermi_velocity_1e5_m_per_s": 4.42, "resistivity_times_mean_free_path_1e-16_ohm_m2": 16.0, "lowest_plasma_frequency_eV": 3.88, "highest_plasma_frequency_eV": 4.07, "resistivity_times_mean_free_path_along_best_axis_1e-16_ohm_m2": 15.0, "resistivity_times_mean_free_path_along_worst_axis_1e-16_ohm_m2": 18.3}, "ground_state": {"method": "r²SCAN", "program": "dft", "energy_above_hull_meV_per_atom": 1, "magnetic_order": "none"}, "notes_on_the_results": {"notes": ["The plasma frequency is 4.07 eV in the ab plane and 3.88 along c, with a root mean square of 4.01. On their own k-mesh, these sums have 0.53 states per eV and atom at the Fermi level.", "The resistivity times λ is 15.0 × 10⁻¹⁶ Ω m² in the ab plane and 18.3 along c, with a harmonic mean of 16.0."]}, "run_times": {"this_property": ["r²SCAN single point with band energies (12 atoms, 256 k-points, bands at 50 k-points): 27 s on 4 vCPUs (AMD EPYC).", "r²SCAN single point with band energies, 32 runs (12 atoms, 256 k-points): from 13 s (bands at 112 k-points) to 48 s (bands at 823 k-points) on 16 vCPUs (AMD EPYC), summing to 15 min.", "BoltzTraP2, band interpolation and Boltzmann transport, 5 runs (12 atoms, 8 bands): from 6 s (50 irreducible k-points) to 31 s (1,683 irreducible k-points) on 4 vCPUs (AMD EPYC), summing to 68 s.", "BoltzTraP2, band interpolation and Boltzmann transport, 2 runs (12 atoms, 8 bands): 91 s (4,416 irreducible k-points) and 16 min (12,342 irreducible k-points) on 32 vCPUs (AMD EPYC).", "Together these used 13 vCPU-hours."]}}